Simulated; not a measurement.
{"title": "Selective deposition: MoO₂Br₂ [dibromodioxomolybdenum] on a layer of the inhibitor SiMe₂(NMe₂)₂ [bis(dimethylamino)dimethylsilane] on bare W(110)", "layer": {"each_molecule_binds_by": "SiMe₂(NMe₂)₂ → SiC₄H₁₂N* + C₂H₆N*", "molecules_in_the_full_cell": 2, "molecules_per_nm2": 1.3, "note": "The layer is taken as given here, whether or not it would form and last at a process's temperature."}, "notation": "A star marks what is bound to the surface, and an inhibitor's group is written as its formula in square brackets.", "series": [{"series": "Selective deposition: MoO₂Br₂ [dibromodioxomolybdenum] on a layer of SiMe₂(NMe₂)₂ [bis(dimethylamino)dimethylsilane] on each surface", "what_changes": "the surface"}, {"series": "Selective deposition: each precursor on a layer of SiMe₂(NMe₂)₂ [bis(dimethylamino)dimethylsilane] on bare W(110)", "what_changes": "the precursor"}, {"series": "Selective deposition: MoO₂Br₂ [dibromodioxomolybdenum] on a layer of each inhibitor on bare W(110)", "what_changes": "the inhibitor"}], "method": {"slab": "The slab was cut from the bulk crystal, with 4 atomic layers. The lowest 2 are held at the bulk's places. Its pattern was then repeated in a wider cell. Learned potentials proposed the layer's packing. For this record DFT relaxed all but the 42 held atoms of the slab's 138 (W₈₄Si₂C₁₂H₃₆N₄), in a periodic cell of 12.94 by 12.94 Å at 118° (1.48 nm²) that is 25 Å high. Those atoms and that height are the full layer's.", "dft": "Plane-wave PAW DFT, with a cutoff of 540 eV (around which the plane waves fade out), a 2×2 mesh of k-points shifted from Γ by 0.5 and 0.5 of a step, Gaussian smearing of 0.2 eV and a dipole correction. Each gas is one molecule in a box, at the same cutoff. Structures were converged on r²SCAN+rVV10's own forces, to 0.05 eV/Å, or at worst 0.1, unless a doubt says otherwise, by our optimiser, in which a learned potential only chooses the next point. Each energy is then a single point with a search for lower electronic states, magnetic ones included. The values in optB88-vdW and rev-vdW-DF2 are such single points on r²SCAN+rVV10's structures, and not those methods' own minima or saddles.", "search": "The structures were proposed by the potential PET-MAD (PET-MAD-S 1.6, learned from r²SCAN without spin), with D3(BJ) added. For binding, the whole precursor was dropped on the layer from up to 32 starts, and the lowest were briefly annealed with the layer. A reaction's own start counts as bound too, unless the potential's way in to it has a hump that would hinder it. A lower start behind such a hump is noted, or listed as a reaction if it binds by over 1.8 eV. Each search's energies count from the lowest, in DFT, of a few forms of the layer alone, among them any lower one that it had itself made. These reactions were searched, unless a note says otherwise: the sort that is fastest on the clean face and up to two others, at the roomiest places that the layer leaves, and the likeliest of a few sorts of attack on the inhibitor. For each, the precursor was lowered into the layer from up to 32 starts, held with its bonds half made, and annealed. The lowest structures were climbed to saddles, or scanned along those bonds. Where the top was low, the precursor was also drawn back out by stages, to look for a higher point on its way in. DFT then converged the best path's top and its products, but didn't follow the path between them. A saddle has a negative curvature in DFT along the reacting bonds, and may have soft unstable motions besides. Where none was reached, the top is a structure that springs held, without the springs' energy, which can lie above or below the true saddle. Where the way in has a top too, the values are for the one whose free energy at 500 K is estimated to be higher, and each rate takes whichever is higher by its own method and temperature. A second learned potential also annealed some of the best structures, and its structure is used where DFT found that clearly lower. A lower pose or path, or another reaction altogether, may exist.", "states": "All of these are r²SCAN+rVV10's, unless a key names another method. An atom's number is its place in the cell, and a bonded neighbour is any atom within about 1.3 times the sum of the covalent radii, which at a saddle can be a mere contact. Energies count from the surface before the step, with any arriving gas far away. Atoms' moments are Hirshfeld's. The dipole is the whole cell's, and is positive where its positive end is on top. The room above a site is the mean distance to the inhibitors' nearest heavy atom from points 1.5, 3 and 4.5 Å above it, each counted up to 6 Å. Positions are those of the precursor and the atoms that hold it, with the vacuum along +z.", "rates": "Rates are by transition-state theory, from each named method's energies on r²SCAN+rVV10's structures, with a value for each temperature. The spread is the range of the methods' logarithms. rev-vdW-DF2 and optB88-vdW are close kin, so their agreement shows little. Gases are ideal, with their translation, rigid rotation, symmetry number and spin. Vibrations from the clean face are r²SCAN+rVV10's harmonic ones for the same sort of state without the inhibitor, so they leave out any entropy that crowding takes. Estimated vibrations come from a rule of ours, which turns a gas's rigid motions into soft vibrations and is fitted to calculated ones, so their prefactors are only typical ones. On 919 calculated states, most of them outside that fit, it misses the free energy's thermal part by 12% on average (about 13-fold in a rate at 280 °C), and by far more with bulky ligands, so it's shifted to match a like calculated state where there is one. Every site is taken to cover 0.2 nm², to match the calculated one, to ignore its neighbours and to trap each molecule that strikes it while it's empty. Desorption follows from that by detailed balance. “At once” marks a constant over kT/h, about 10¹³ s⁻¹, where this theory fails and no spread is given. A reaction's rate is how fast an unreacted site is converted for good, if that were its only reaction. A product can fall back until its by-product leaves, or until a further step uses it up, which is assumed to take a second. Only the time that a site spends unreacted is counted, so a rate can exceed that step's. A reaction with no barrier, whose product lies below the bound molecule, is taken straight from the gas, with no wait as that molecule, so its rate is an upper limit. The rate includes the wait for a molecule, so it can't exceed the collisions, and methods that all reach that limit may still differ on the barrier. Tunnelling, other conformers and a weakly bound molecule's free gliding are left out, so the spread isn't the whole error. These are single steps on an ideal face, and not rates of growth. An unbonded top on the way in has a loose molecule's estimate, plus 0.14 eV at 500 K, which is the mean excess of six such tops' own vibrations on oxides."}, "known_errors": ["This method's transition states missed our check against measurements: r²SCAN+rVV10 put 18 of 19, mostly of small molecules on silicon and metals, lower against the gas than experiments do, and was off by 0.38 eV on average (76% of their mean size, or 3.7 decades in a rate at 250 °C), and rev-vdW-DF2 by 0.30 eV (59%). A second check judged r²SCAN+rVV10's mean errors by pass marks that we fixed beforehand. Its measurements are mostly of small molecules, and its desorptions mostly of weakly bound ones, near 200 K. The 55 free-energy barriers to desorption from metals were 22% off, mostly too high, which passes, but is no better than guessing one value for all (rev-vdW-DF2 was 30% off, mostly too low, and misses). Without Au and Ag r²SCAN+rVV10's error is 32%, which would miss. The 31 on bare oxides and graphite were 18% off, which passes (rev-vdW-DF2 was 29% off, and misses). The 20 prefactors of desorption were 1.5 decades off, mostly too high, which only just passes, but is no better than guessing one value for all. The 16 free-energy barriers to a first reaction on metals were 26% off, mostly too low, which misses (rev-vdW-DF2 was 26% off, mostly too low, and misses). The 14 free-energy barriers to a layer's decomposition on metals were 51% off, mostly too high, which misses, and is no better than guessing one value for all (rev-vdW-DF2 was 50% off, and misses). The worst was four times too high, in a perfect layer that left its fragments no free site, and 3 more layers gave no value. The 10 chances that a precursor reacts at a collision were 4.2 decades off, too high in 8, which misses, and is no better than guessing one value for all (rev-vdW-DF2 was 4.0 decades off, too high in 8, and misses). About half of those references are our estimates from the dose that saturates a face, whereas the calculation is for its best site. The 12 chances that H₂ or CH₄ reacts at a collision with a metal were 1.6 decades off, too high in 12, which passes (rev-vdW-DF2 was 1.0 decades off, too high in 10, and passes). The 43 full layers' densities were 27% off, which misses. On metals the outcome was right for 42 of 43 molecules that react on heating, and 18 of 27 that leave whole, which misses. Another 5 of its slowest cases hadn't ended. No rate was checked for a precursor of Mo, Ru or Hf, on a native oxide, or for any precursor on a layer.", "The layer is one packing in a small periodic cell, on an ideal slab, and a missing molecule repeats in every cell. A real layer has a range of gaps, and boundaries and dirt, and can spread aside to make room. A co-reactant can also change it, as by hydrolysing a silane's remaining ligands. So these numbers don't say whether a real film grows. No barrier in a layer has been checked against a measurement.", "Forty cases on layers were searched again, from another seed and with twice the effort. In r²SCAN+rVV10, 76 bound states moved by 0.06 eV on average (5% of the binding), and three were lower by 0.2 to 0.9 eV. 126 reactions' tops moved by 0.15 eV (13% of their mean distance from the gas's level): 12 were lower by 0.2 to 1.3 eV, and 14 higher by 0.2 to 1.0. So the fastest rate at 250 °C moved over a hundredfold on 17 of 75 faces. Both searches share their potentials and their rules for sites, and can miss the same path.", "Outside the rates, energies are electronic ones, extrapolated to no smearing, with no zero-point, thermal or entropy terms and no spin–orbit coupling. They hold for this slab and coverage, and the slab's size wasn't varied for this case.", "These are calculated steps on ideal slabs, and no forecast of whether or where a film grows, even where the methods agree. A rule that we built on such steps called 22 of 50 published cases of selective deposition rightly (44%), where always saying “no selectivity” gets 25."], "on_the_full_layer": {"the_layer_alone": {"room_above_the_roomiest_site_Å": 2.9, "work_function_eV": 3.09, "dipole_e_Å": 1.61}, "binding": {"value": {"quantity": "adsorption energy of the whole precursor, which is negative where it binds", "eV": {"r²SCAN+rVV10": -1.48, "optB88-vdW": -1.04, "rev-vdW-DF2": -0.96}, "agreement": "The slab's 3 methods with dispersion agree on the sign, and span 0.52 eV, or 35% of r²SCAN+rVV10's value."}, "held_by": "bonding of its O to the face's W and bonding of its Mo to an inhibitor's C", "shortest_distances_Å": {"its O to the face's W": 2.1}, "height_of_its_Mo_above_the_undisturbed_layer's_highest_heavy_atom_Å": -0.1, "bader_charge_of_the_bound_molecule_e": -1.27}, "reactions": [{"sort": "scission of its Mo–Br bond", "equation": "MoO₂Br₂ → MoO₂Br* + Br*"}, {"sort": "an attack at the N that anchors the inhibitor, with a ligand going to the face's W", "equation": "[C₂H₆N]* + MoO₂Br₂ → Br* + [C₂H₆N]MoO₂Br*", "outcome": "DFT converged a saddle. On the way in between the inhibitors, the potential found no hump that lay above both its own top of the reaction and a level 1.1 eV under the gas. That top lies below the bound precursor, so no barrier from there was found.", "doubts": ["Some of these results are doubtful; see the notes after them."], "values": [{"quantity": "energy of the saddle, from the layer and the gas apart", "eV": {"r²SCAN+rVV10": -3.67, "optB88-vdW": -3.25, "rev-vdW-DF2": -3.14}, "agreement": "The slab's 3 methods with dispersion agree on the sign, and span 0.53 eV, or 14% of r²SCAN+rVV10's value."}, {"quantity": "reaction energy with all the products on the surface, from the layer and the gas apart", "eV": {"r²SCAN+rVV10": -4.44, "optB88-vdW": -3.98, "rev-vdW-DF2": -3.85}, "agreement": "The slab's 3 methods with dispersion agree on the sign, and span 0.59 eV, or 13% of r²SCAN+rVV10's value."}, {"quantity": "reaction energy with its last product in the gas, from the layer and the gas apart", "eV": {"r²SCAN+rVV10": -1.02, "optB88-vdW": -0.91, "rev-vdW-DF2": -0.98}, "agreement": "The slab's 3 methods with dispersion agree on the sign, and span 0.11 eV, or 11% of r²SCAN+rVV10's value."}], "states": [{"state": "the reaction's top", "energy_eV": -3.67, "lengths_Å": {"Mo139–N104": 3.14, "Mo139–Br142": 3.51, "Br142–W69": 2.61}, "height_of_its_Mo_above_the_undisturbed_layer's_highest_heavy_atom_Å": -1.6, "bonded_neighbours_Å": {"W69": "Br142 2.61, 10 W at 2.63 to 3.23", "N104": "C105 1.44, C103 1.46, W73 2.06", "Mo139": "O140 1.86, O141 2.07, W74 2.53, W78 2.71, W77 2.75, W73 3.21, Br143 2.55", "Br142": "W69 2.61, W70 2.72, W74 3.03"}, "bader_charges_e": {"W69": 0.1, "N104": -1.18, "Mo139": 1.15, "Br142": -0.55}, "moments_muB": {"cell": 0.59, "W69": 0.0, "N104": 0.06, "Mo139": 0.45, "Br142": 0.01}, "work_function_eV": 3.88, "dipole_e_Å": 0.96}, {"state": "the products on the surface", "energy_eV": -4.44, "lengths_Å": {"Mo139–N104": 2.12, "Mo139–Br142": 3.43, "Br142–W69": 2.66}, "height_of_its_Mo_above_the_undisturbed_layer's_highest_heavy_atom_Å": -1.5, "bonded_neighbours_Å": {"W69": "10 W at 2.65 to 3.22, Br142 2.66", "N104": "C105 1.46, C103 1.49, Mo139 2.12, W73 2.25", "Mo139": "O140 1.84, O141 2.13, N104 2.12, W74 2.53, W77 2.80, W73 2.93, W78 3.05, Br143 2.57", "Br142": "W69 2.66, W70 2.70"}, "bader_charges_e": {"W69": 0.1, "N104": -1.18, "Mo139": 1.4, "Br142": -0.56}, "work_function_eV": 3.91, "dipole_e_Å": 0.94}, {"state": "the surface without what leaves", "energy_eV": -1.02, "lengths_Å": {"Br142–W69": 4.16}, "bonded_neighbours_Å": {"W69": "10 W at 2.63 to 3.18", "Br142": "W73 2.66, W74 2.75, W77 2.76"}, "bader_charges_e": {"W69": -0.03, "Br142": -0.59}, "work_function_eV": 3.2, "dipole_e_Å": 1.51}], "positions_Å": {"the reaction's top": "W69 4.78 4.88 12.59; W70 4.65 7.67 12.60; W73 7.58 3.27 12.85; W74 7.32 5.98 12.62; W77 10.08 4.31 12.75; W78 9.89 7.15 12.82; W79 7.20 8.76 12.66; C103 8.28 2.79 15.97; N104 7.35 2.79 14.84; C105 6.03 2.61 15.38; Mo139 8.69 5.63 14.72; O140 10.26 4.63 14.69; O141 8.05 7.46 14.00; Br142 5.23 6.18 14.81; Br143 8.15 6.40 17.09"}, "notes_on_the_results": {"doubts": ["The surface without what leaves was built afresh from the undisturbed layer, which gave a lower form than the search's own. No path to that form was searched."]}}, {"sort": "the reaction of a pose as DFT relaxed it", "equation": "MoO₂Br₂ → its products* (Mo–Br parted)", "outcome": "A pose that the learned potential had reached from the gas, with springs keeping the precursor whole, reacted as DFT relaxed it. No barrier before that pose was searched for.", "doubts": ["Some of these results are doubtful; see the notes after them."], "values": [{"quantity": "reaction energy with all the products on the surface, from the layer and the gas apart", "eV": {"r²SCAN+rVV10": -4.06, "optB88-vdW": -3.53, "rev-vdW-DF2": -3.5}, "agreement": "The slab's 3 methods with dispersion agree on the sign, and span 0.56 eV, or 14% of r²SCAN+rVV10's value."}], "states": [{"state": "the products on the surface", "energy_eV": -4.06, "height_of_its_Mo_above_the_undisturbed_layer's_highest_heavy_atom_Å": -1.6, "bonded_neighbours_Å": {"Mo139": "O140 1.89, O141 2.13, W74 2.54, W77 2.67, W78 2.83, W73 3.10, Br143 2.58, Br142 2.77"}, "bader_charges_e": {"Mo139": 1.11}, "moments_muB": {"cell": 0.55, "Mo139": 0.45}, "work_function_eV": 4.04, "dipole_e_Å": 0.83}], "notes_on_the_results": {"doubts": ["The search moved inhibitors by up to 2.7 Å across the face, and the energies include that. No barrier to those moves was calculated, so the layer may block more than this shows."]}}], "rates": {"celsius": [250, 400, 550], "gas_pressure_Pa": 10, "log10_collisions_with_a_site_per_second": [4.1, 4.1, 4.0], "the_whole_molecule": {"vibrations": "estimated", "entropy_of_adsorption_J_per_mol_K_at_400_C_and_1_bar": -216, "desorption": {"log10_prefactor_per_second_at_400_C": 19.1, "arrhenius_activation_energy_eV_at_400_C": {"r²SCAN+rVV10": 1.41, "rev-vdW-DF2": 0.89, "optB88-vdW": 0.97}, "log10_rate_constant_per_second": {"r²SCAN+rVV10": [5.5, 8.6, 10.5], "rev-vdW-DF2": [10.6, 12.5, "at once"], "optB88-vdW": [9.8, 11.9, 13.2], "spread": [5.1, 3.9, null]}}, "log10_share_of_sites_taken_if_it_did_not_react": {"r²SCAN+rVV10": [-1.4, -4.5, -6.4], "rev-vdW-DF2": [-6.4, -8.4, -9.6], "optB88-vdW": [-5.6, -7.8, -9.1], "spread": [5.0, 3.9, 3.2]}}, "reactions": [{"equation": "MoO₂Br₂ → MoO₂Br* + Br*"}, {"equation": "[C₂H₆N]* + MoO₂Br₂ → Br* + [C₂H₆N]MoO₂Br*, where the inhibitor's group is in square brackets", "vibrations": "estimated", "over_its_transition_state_from_the_bound_molecule": {"log10_rate_constant_per_second": {"r²SCAN+rVV10": ["at once", "at once", "at once"], "rev-vdW-DF2": ["at once", "at once", "at once"], "optB88-vdW": ["at once", "at once", "at once"]}}, "log10_reverse_rate_constant_per_second": {"r²SCAN+rVV10": [5.0, 6.6, 7.7], "rev-vdW-DF2": [5.5, 7.0, 8.0], "optB88-vdW": [5.4, 6.9, 7.9], "spread": [0.5, 0.4, 0.3]}, "log10_chance_that_a_colliding_molecule_reacts_before_it_leaves": {"r²SCAN+rVV10": [0.0, 0.0, 0.0], "rev-vdW-DF2": [0.0, 0.0, 0.0], "optB88-vdW": [0.0, 0.0, 0.0], "spread": [0.0, 0.0, 0.0]}, "log10_rate_per_site_per_second_if_it_were_the_only_reaction": {"r²SCAN+rVV10": [4.1, 4.1, 4.0], "rev-vdW-DF2": [4.1, 4.1, 4.0], "optB88-vdW": [4.1, 4.1, 4.0], "spread": [0.0, 0.0, 0.0]}}, {"equation": "MoO₂Br₂ → its products* (Mo–Br parted)", "note": "No barrier was found on the path to its product, so its rate is an upper limit.", "vibrations": "estimated", "log10_rate_per_site_per_second_if_it_were_the_only_reaction": {"r²SCAN+rVV10": [4.1, 4.1, 4.0], "rev-vdW-DF2": [4.1, 4.1, 4.0], "optB88-vdW": [4.1, 4.1, 4.0], "spread": [0.0, 0.0, 0.0]}}]}}, "on_the_layer_with_one_molecule_missing": {"the_layer_alone": {"room_above_the_roomiest_site_Å": 4.9, "work_function_eV": 3.68, "dipole_e_Å": 1.12}, "binding": {"value": {"quantity": "adsorption energy of the whole precursor, which is negative where it binds", "eV": {"r²SCAN+rVV10": -4.58, "optB88-vdW": -4.04, "rev-vdW-DF2": -4.03}, "agreement": "The slab's 3 methods with dispersion agree on the sign, and span 0.55 eV, or 12% of r²SCAN+rVV10's value."}, "held_by": "bonding of its Mo to the face's W, bonding of its O to the face's W and bonding of its Br to the face's W", "shortest_distances_Å": {"its O to the face's W": 2.08, "its Mo to the face's W": 2.54}, "height_of_its_Mo_above_the_undisturbed_layer's_highest_heavy_atom_Å": -1.3, "bader_charge_of_the_bound_molecule_e": -1.73}, "reactions": [{"sort": "scission of its Mo–Br bond", "equation": "MoO₂Br₂ → MoO₂Br* + Br*", "outcome": "DFT converged a saddle. On the way in between the inhibitors, the potential found no hump that lay above both its own top of the reaction and a level 1.1 eV under the gas. That top lies below the bound precursor, so no barrier from there was found.", "doubts": ["Some of these results are doubtful; see the notes after them."], "values": [{"quantity": "energy of the saddle, from the layer and the gas apart", "eV": {"r²SCAN+rVV10": -4.84, "optB88-vdW": -4.31, "rev-vdW-DF2": -4.32}, "agreement": "The slab's 3 methods with dispersion agree on the sign, and span 0.53 eV, or 11% of r²SCAN+rVV10's value."}, {"quantity": "that top less the same reaction's on the clean face, each from its own reactants apart, in its own cell and at its own best site, which needn't be the same one", "eV": {"r²SCAN+rVV10": 0.72, "optB88-vdW": 0.65, "rev-vdW-DF2": 0.71}, "agreement": "The slab's 3 methods with dispersion agree on the sign, and span 0.07 eV, or 10% of r²SCAN+rVV10's value."}, {"quantity": "reaction energy with all the products on the surface, from the layer and the gas apart", "eV": {"r²SCAN+rVV10": -5.26, "optB88-vdW": -4.68, "rev-vdW-DF2": -4.71}, "agreement": "The slab's 3 methods with dispersion agree on the sign, and span 0.58 eV, or 11% of r²SCAN+rVV10's value."}], "states": [{"state": "the reaction's top", "energy_eV": -4.84, "lengths_Å": {"Mo112–Br115": 2.66, "Br115–W64": 3.2}, "height_of_its_Mo_above_the_undisturbed_layer's_highest_heavy_atom_Å": -1.3, "bonded_neighbours_Å": {"W64": "Mo112 2.57, 10 W at 2.67 to 3.21", "Mo112": "O113 1.71, O114 1.90, W64 2.57, W81 2.98, W84 3.04, Br115 2.66", "Br115": "Mo112 2.66, W65 2.71, W82 2.86"}, "bader_charges_e": {"W64": 0.0, "Mo112": 1.47, "Br115": -0.54}, "work_function_eV": 3.87, "dipole_e_Å": 0.97}, {"state": "the products on the surface", "energy_eV": -5.26, "lengths_Å": {"Mo112–Br115": 4.48, "Br115–W64": 4.08}, "height_of_its_Mo_above_the_undisturbed_layer's_highest_heavy_atom_Å": -1.4, "bonded_neighbours_Å": {"W64": "Mo112 2.60, 10 W at 2.69 to 3.20", "Mo112": "O113 1.71, O114 1.93, W64 2.60, W84 2.74, W81 2.95, Br116 2.75", "Br115": "W82 2.61, W65 2.74, W66 2.74"}, "bader_charges_e": {"W64": 0.01, "Mo112": 1.37, "Br115": -0.55}, "work_function_eV": 3.88, "dipole_e_Å": 0.95}], "notes_on_the_results": {"doubts": ["Its saddle wasn't followed down to the reactants and the products.", "Bonds that the equation doesn't show have changed in the reaction's top (Mo112–Br116 parted), and its energy includes that."]}}, {"sort": "the reaction of a pose as DFT relaxed it", "equation": "MoO₂Br₂ → its products* (Mo–Br parted)", "outcome": "A pose that the learned potential had reached from the gas, with springs keeping the precursor whole, reacted as DFT relaxed it. No barrier before that pose was searched for.", "values": [{"quantity": "reaction energy with all the products on the surface, from the layer and the gas apart", "eV": {"r²SCAN+rVV10": -5.98, "optB88-vdW": -5.36, "rev-vdW-DF2": -5.39}, "agreement": "The slab's 3 methods with dispersion agree on the sign, and span 0.62 eV, or 10% of r²SCAN+rVV10's value."}], "states": [{"state": "the products on the surface", "energy_eV": -5.98, "height_of_its_Mo_above_the_undisturbed_layer's_highest_heavy_atom_Å": -1.5, "bonded_neighbours_Å": {"Mo112": "O114 1.86, O113 1.88, Br116 2.61, Br115 3.06, W84 2.62, W67 2.65, W68 2.84, W83 3.12"}, "bader_charges_e": {"Mo112": 1.21}, "work_function_eV": 3.75, "dipole_e_Å": 1.07}], "positions_Å": {"the products on the surface": "W64 2.31 3.86 12.66; W67 5.27 -0.62 12.80; W68 4.99 2.20 12.80; W81 -0.19 2.71 12.63; W83 2.66 -1.62 12.74; W84 2.46 1.10 12.58; Mo112 3.82 0.48 14.73; O113 5.29 -0.68 14.74; O114 4.80 2.06 14.77; Br115 1.59 2.56 14.89; Br116 2.29 -1.50 15.45"}}], "not_searched": ["No further reaction was searched, since in the learned potential the precursor reacts freely with the face itself."], "note_on_the_rates": "The bound precursor hardly leaves at these temperatures, so its metal is taken up however slowly it then reacts.", "rates": {"celsius": [250, 400, 550], "gas_pressure_Pa": 10, "log10_collisions_with_a_site_per_second": [4.1, 4.1, 4.0], "the_whole_molecule": {"vibrations": "estimated", "entropy_of_adsorption_J_per_mol_K_at_400_C_and_1_bar": -216, "desorption": {"log10_prefactor_per_second_at_400_C": 19.1, "arrhenius_activation_energy_eV_at_400_C": {"r²SCAN+rVV10": 4.51, "rev-vdW-DF2": 3.96, "optB88-vdW": 3.97}, "log10_rate_constant_per_second": {"r²SCAN+rVV10": [-24.4, -14.7, -8.5], "rev-vdW-DF2": [-19.0, -10.5, -5.1], "optB88-vdW": [-19.1, -10.6, -5.2], "spread": [5.4, 4.2, 3.4]}}, "log10_share_of_sites_taken_if_it_did_not_react": {"r²SCAN+rVV10": [0.0, 0.0, 0.0], "rev-vdW-DF2": [0.0, 0.0, 0.0], "optB88-vdW": [0.0, 0.0, 0.0], "spread": [0.0, 0.0, 0.0]}}, "reactions": [{"equation": "MoO₂Br₂ → MoO₂Br* + Br*", "vibrations": "from the clean face and estimated", "over_its_transition_state_from_the_bound_molecule": {"log10_rate_constant_per_second": {"r²SCAN+rVV10": ["at once", "at once", "at once"], "rev-vdW-DF2": ["at once", "at once", "at once"], "optB88-vdW": ["at once", "at once", "at once"]}}, "log10_rate_per_site_per_second_if_it_were_the_only_reaction": {"r²SCAN+rVV10": [4.1, 4.1, 3.9], "rev-vdW-DF2": [4.1, 4.1, 3.9], "optB88-vdW": [4.1, 4.0, 3.9], "spread": [0.0, 0.1, 0.0]}}, {"equation": "MoO₂Br₂ → its products* (Mo–Br parted)", "note": "No barrier was found on the path to its product, so its rate is an upper limit.", "vibrations": "estimated", "log10_chance_that_a_colliding_molecule_reacts_before_it_leaves": {"r²SCAN+rVV10": [0.0, 0.0, 0.0], "rev-vdW-DF2": [0.0, 0.0, 0.0], "optB88-vdW": [0.0, 0.0, 0.0], "spread": [0.0, 0.0, 0.0]}, "log10_rate_per_site_per_second_if_it_were_the_only_reaction": {"r²SCAN+rVV10": [4.1, 4.1, 4.0], "rev-vdW-DF2": [4.1, 4.1, 4.0], "optB88-vdW": [4.1, 4.1, 4.0], "spread": [0.0, 0.0, 0.0]}}]}}, "run_times": ["annealing of the layer with the learned potential PET-MAD and D3(BJ), 2 runs (111 to 138 atoms): 245 to 352 s each on 16 vCPUs (AMD EPYC).", "search for the precursor's poses on the layer with the learned potential PET-MAD and D3(BJ), 2 runs (116 to 143 atoms): 426 to 461 s each on 16 vCPUs (Intel Xeon).", "search for the precursor's reaction in the layer with the learned potential PET-MAD and D3(BJ), 3 runs (116 to 143 atoms): 1,896 to 2,452 s each on 16 vCPUs (AMD EPYC, Intel Xeon).", "r²SCAN+rVV10 relaxation of a molecule in the DFT code, with the learned potential PET-MAD choosing the steps, 2 runs (5 to 13 atoms): 19 to 97 s each on 8 vCPUs (AMD EPYC, Intel Xeon).", "r²SCAN+rVV10 single point of a molecule in the DFT code, with a search for lower electronic states, 2 runs (5 to 13 atoms): 58 to 64 s each on 8 vCPUs (Intel Xeon).", "r²SCAN+rVV10 relaxation, with the learned potential PET-MAD choosing the steps, 13 runs (111 to 143 atoms): 84 to 1,375 s each on 16 vCPUs (AMD EPYC, Intel Xeon).", "anneals by molecular dynamics, and relaxations with a learned potential, and not DFT, 5 runs (116 to 143 atoms): 67 to 168 s each on one shared H100.", "r²SCAN+rVV10 single point, with a search for lower electronic states, 15 runs (111 to 143 atoms): 759 to 3,290 s each on 16 vCPUs (AMD EPYC, Intel Xeon).", "r²SCAN+rVV10 search for a saddle in the DFT code, with the learned potential PET-MAD choosing the steps, 3 runs (116 to 143 atoms): 605 to 2,311 s each on 16 vCPUs (AMD EPYC, Intel Xeon).", "r²SCAN+rVV10 held relaxation, with the learned potential PET-MAD choosing the steps (143 atoms): 893 s on 16 vCPUs (Intel Xeon).", "r²SCAN+rVV10 held relaxation, with the learned potential PET-MAD choosing the steps (143 atoms): 1,194 s on 32 vCPUs (Intel Xeon).", "r²SCAN+rVV10 single point, with a search for lower electronic states (143 atoms): 899 s on 32 vCPUs (Intel Xeon).", "rev-vdW-DF2 single point, with a search for lower electronic states, 12 runs (111 to 143 atoms): 352 to 1,755 s each on 16 vCPUs (AMD EPYC, Intel Xeon).", "optB88-vdW single point, with a search for lower electronic states, 12 runs (111 to 143 atoms): 367 to 844 s each on 16 vCPUs (AMD EPYC, Intel Xeon).", "rev-vdW-DF2 single point of a molecule in the DFT code, with a search for lower electronic states, 2 runs (5 to 13 atoms): 26 to 33 s each on 8 vCPUs (AMD EPYC).", "optB88-vdW single point of a molecule in the DFT code, with a search for lower electronic states, 2 runs (5 to 13 atoms): 31 to 45 s each on 8 vCPUs (AMD EPYC, Intel Xeon).", "rev-vdW-DF2 single point, with a search for lower electronic states, 3 runs (143 atoms): 184 to 395 s each on 32 vCPUs (Intel Xeon).", "optB88-vdW single point, with a search for lower electronic states, 3 runs (143 atoms): 316 to 366 s each on 32 vCPUs (Intel Xeon)."]}